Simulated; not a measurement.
{"formula": "LiMgPd2In2", "space_group": "P-3m1", "property": "electric field gradients and quadrupole couplings", "method": {"name": "r²SCAN", "program": "dft", "known_error": "In our tests on 74 crystals, 83 quadrupole couplings of various elements lay typically 10% from the measured ones, and within 25% four times in five, though small ones can be far off."}, "notes": ["The gradients are for atoms at rest. Vzz is the tensor's principal value of largest size. A coupling is the size of eQVzz/h, for the isotope's tabulated quadrupole moment Q (Stone, IAEA, INDC(NDS)-0833, 2021).", "Spin–orbit coupling is left out, which can move the gradients at and beside In. In our tests it moved some heavy elements' by next to nothing, and Bi's in Bi₂Se₃ by over half."], "caution": "Some of these results are doubtful; see the notes after them.", "structure": {"cell": {"a": 4.581, "c": 5.617}, "sites": [["Li", "1a", 0, 0, 0], ["Mg", "1b", 0, 0, 0.5], ["Pd", "2d", "1/3", "2/3", 0.3266], ["In", "2d", "1/3", "2/3", 0.8251]], "relaxed_in": "r²SCAN", "starting_structure": "a guess, made by putting other elements into another crystal's structure, and relaxing or resizing it with learned potentials"}, "values": {"sites": {"Li": {"Vzz_1e21_V_per_m2": 0.03}, "Mg": {"Vzz_1e21_V_per_m2": 1.5, "asymmetry": 0.0, "isotope": "25Mg", "quadrupole_coupling_size_MHz": 7.2, "highest_NQR_line_MHz": 2.16}, "Pd": {"Vzz_1e21_V_per_m2": null}, "In": {"Vzz_1e21_V_per_m2": -3.6, "asymmetry": 0.0, "Vzz_axis": "along c (towards a neighbouring Pd)", "isotope": "115In", "quadrupole_coupling_size_MHz": 67.3, "highest_NQR_line_MHz": 11.2}}}, "ground_state": {"method": "r²SCAN", "program": "dft", "energy_above_hull_meV_per_atom": 0, "magnetic_order": "none"}, "notes_on_the_results": {"notes": ["In 10²¹ V/m², Vzz comes out as −0.24 (asymmetry 0.00) at Pd. That isn't given as a value, since it changes much with the k-points.", "By Löwdin's projections, In's p orbital along the axis of Vzz holds 0.88 electrons, and the two across it 0.85 each on average. These counts move charge from anions to cations, so they compare only between sites with like neighbours, and to about 0.03 electron. In our tests an imbalance of under 0.2 electron followed the gradient poorly.", "At Li and Mg, a coarser mesh of k-points may change the gradient by up to a quarter, or by 0.04 × 10²¹ V/m² where it is small.", "At Li the asymmetry comes out as 0.00, and 7Li's coupling and highest NQR line as 0.029 and 0.014 MHz. Only Vzz is given as a value, and it shows only that the gradient is near zero, since in a metal so small a one may be mostly the k-mesh's noise."]}, "run_times": {"this_property": ["r²SCAN single point with electric field gradients (6 atoms, 3,888 k-points): 7 s on 16 vCPUs (AMD EPYC).", "r²SCAN single point with electric field gradients (6 atoms, 2,304 k-points): 10 s on 4 vCPUs (AMD EPYC).", "r²SCAN single point (6 atoms, 972 k-points): 7 s on 4 vCPUs (AMD EPYC).", "Together these used 3.0 vCPU-minutes."]}}